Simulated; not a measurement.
{"formula": "Al2O3", "space_group": "C2/c", "property": "band gap", "method": {"name": "HSE06, without phonons or spin–orbit coupling, but for the values that name the coupling", "program": "dft"}, "notes": ["Coordinates of k are in the reciprocal axes of the conventional cell."], "structure": {"cell": {"a": 8.741, "b": 5.706, "c": 5.091, "beta": 114.39}, "sites": [["Al", "8f", 0.1652, 0.0909, 0.0797], ["O", "4e", 0, 0.0413, 0.25], ["O", "8f", 0.2141, 0.3906, 0.1508]], "relaxed_in": "r²SCAN", "starting_structure": "a calculated one from the Materials Project"}, "values": {"band_gap_eV": 6.54, "gap_type": "direct", "valence_top_at": "Γ", "conduction_bottom_at": "Γ", "least_direct_gap_eV": 6.54, "band_gap_with_spin_orbit_eV": 6.54}, "measured": ["Measured on Al2O3 (α, R-3c): band gap 8.8 eV (300 K).", "Measured on Al2O3 (α (sapphire), R-3c): band gap 8.8 eV.", "Measured on Al2O3 (phase not stated): band gap 9.0 eV.", "Measured on Al2O3 (α, R-3c): band gap 8.7 eV (single crystal).", "Measured on Al2O3 (sapphire, R-3c): band gap 9.0 eV (300 K)."], "ground_state": {"method": "r²SCAN", "program": "dft", "energy_above_hull_meV_per_atom": 141, "band_gap_eV": 5.43, "magnetic_order": "none"}, "notes_on_the_results": {"notes": ["The valence bands are as high at a point near k = (0.16, 0, −0.05), to within 0.01 eV.", "Spin–orbit coupling doesn't change the gap in r²SCAN on this structure, and so is taken not to change HSE06's.", "The remaining notes are on the crystal's structure and ground state.", "The crystal lies 141 meV per atom above another structure of this formula, a measured one (COD 2300448) in space group R-3c."], "on_the_method": {"known_error": "In our tests on 19 crystals other than halides to which it gave over 6 eV, HSE06 missed the measured gap, mostly an edge of absorption, by 0.65 eV on average, and was usually too narrow."}}, "run_times": {"this_property": ["HSE06 single point with band energies (10 atoms, 48 k-points, bands at 3 k-points): 10 s on 16 vCPUs (Intel Xeon).", "r²SCAN+SOC single point with band energies (10 atoms, 80 k-points, with a search for the band edges over many further k-points): 8 s on 16 vCPUs (Intel Xeon).", "Together these used 4.8 vCPU-minutes.", "Of these, the runs added for a study of the band edges with spin–orbit coupling (methods run: r²SCAN+SOC) used 2.1 vCPU-minutes.", "A calculation may also rest on runs that weren't added for it."]}}